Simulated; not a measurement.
{"formula": "K3Cd2OsO6", "space_group": "C2/m", "property": "Bader charges", "method": {"name": "r²SCAN, with Bader's analysis of the density", "program": "our DFT code", "known_error": "In our tests on over 100 crystals, our DFT code's and VASP's mean charges of an element differed by 0.01 e in the median, and by about 0.3 e at most, in perchlorates, where our DFT code's match a calculation with all the electrons."}, "notes": ["A Bader charge is not an oxidation state: in a salt it's usually smaller, and in an alloy it also counts how the atoms share the space.", "Our own script averages the atoms' charges, and gives any maximum of the density on a bond between two like atoms of a non-metal or metalloid to those atoms.", "The values leave out spin–orbit coupling.", "The remaining notes are on the crystal's structure and ground state.", "The magnetic orders were compared without spin–orbit coupling, which is strong on Os, and can change which is lowest.", "r²SCAN can choose the wrong magnetic order, or give one to a crystal that really has none."], "caution": "The crystal's structure or ground state is in some doubt; see the notes after the results.", "structure": {"cell": {"a": 5.805, "b": 10.032, "c": 6.262, "beta": 108.04}, "sites": [["K", "2a", 0, 0, 0], ["K", "4g", 0, 0.326, 0], ["Cd", "4h", 0, 0.1658, 0.5], ["Os", "2d", 0, 0.5, 0.5], ["O", "4i", 0.2764, 0, 0.6871], ["O", "8j", 0.2051, 0.3562, 0.6835]], "relaxed_in": "r²SCAN", "starting_structure": "a calculated one from the Alexandria database"}, "values": {"mean_charges_e": {"K": 0.82, "Cd": 1.23, "Os": 2.3, "O": -1.21}, "mean_basin_volumes_Å3": {"K": 17.4, "Cd": 15.2, "Os": 11.1, "O": 13.3}}, "ground_state": {"method": "r²SCAN", "program": "our DFT code", "energy_above_hull_meV_per_atom": 8, "magnetic_order": "antiferromagnetic"}, "notes_on_the_results": {"notes": ["The remaining notes are on the crystal's structure and ground state.", "A non-collinear magnetic order, of which none was calculated, is likely to be lower.", "Without a U, the gap in r²SCAN of a compound with moments on an open d shell can be several times too narrow."]}, "run_times": {"this_property": ["Our DFT code, r²SCAN single point with Bader charges (24 atoms, 120 k-points, spin-polarised): 56 s on 16 vCPUs (Intel Xeon)."]}}